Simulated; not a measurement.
{"formula": "Sc2VPd9", "space_group": "P4/mmm", "property": "electric field gradients and quadrupole couplings", "method": {"name": "r²SCAN", "program": "dft", "known_error": "In our tests on 74 crystals, none a known magnet or with a U, 83 quadrupole couplings lay typically 10% from the measured ones, but small ones can be far off, and in four salts with nearly degenerate d orbitals Fe's Mössbauer splittings were mostly 1.6 to 3 times too large."}, "notes": ["The gradients are those of the magnetic state, whose order, uneven filling of the orbitals or slight distortion can give a site a gradient or an asymmetry that the structure's symmetry forbids.", "The remaining notes are on the crystal's structure and ground state.", "r²SCAN can give a metal moments that are too large, or that the real one lacks, and can choose the wrong order."], "caution": "Some of these results are doubtful; see the notes after them.", "values": {"sites": null}, "structure": {"cell": {"a": 3.935, "c": 11.847}, "sites": [["Sc", "2g", 0, 0, 0.3335], ["V", "1a", 0, 0, 0], ["Pd", "1c", 0.5, 0.5, 0], ["Pd", "2e", 0, 0.5, 0.5], ["Pd", "2h", 0.5, 0.5, 0.3292], ["Pd", "4i", 0, 0.5, 0.1584]], "relaxed_in": "r²SCAN", "starting_structure": "a calculated one from the Alexandria database"}, "ground_state": {"method": "r²SCAN", "program": "dft", "energy_above_hull_meV_per_atom": 0, "magnetic_order": "antiferromagnetic"}, "notes_on_the_results": {"notes": ["The gradients are for atoms at rest. Vzz is the tensor's principal value of largest size, in 10²¹ V/m², and η its asymmetry. C_Q is the size of eQVzz/h, for ⁵¹V, which has spin 7/2 and Q = −52 mb (Stone, IAEA, INDC(NDS)-0833, 2021). A site's number counts its element's sites in the structure's order. None is given as a value, since a gradient at V didn't settle.", "The gradient at V didn't settle, since its Vzz of about +0.07 changes by 0.04 on a coarser mesh of k-points.", "Vzz at other sites: Sc +0.10, Pd1 −7.27, Pd2 −9.32, Pd3 −9.33, Pd4 −7.49.", "At another element's site that isn't called unsure, a coarser mesh of k-points may change the gradient by up to a quarter, or by 0.04 × 10²¹ V/m² where it is small."]}, "run_times": {"this_property": ["r²SCAN single point with electric field gradients, 2 runs (24 atoms, spin-polarised): 79 s (243 k-points) and 2.5 min (512 k-points) on 16 vCPUs (AMD EPYC)."]}}